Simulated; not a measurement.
{"formula": "CaAl2GeO6", "space_group": "C2/c", "property": "band gap", "method": {"name": "HSE06, without phonons or spin–orbit coupling, but for the values that name the coupling", "program": "dft"}, "structure": {"cell": {"a": 8.641, "b": 10.691, "c": 5.872, "beta": 115.61}, "sites": [["Ca", "4e", 0, 0.1047, 0.25], ["Al", "8f", 0.1291, 0.4246, 0.1658], ["Ge", "4e", 0, 0.8055, 0.25], ["O", "8f", 0.0959, 0.2655, 0.0454], ["O", "8f", 0.1204, 0.4479, 0.4639], ["O", "8f", 0.1333, 0.0856, 0.6925]], "relaxed_in": "r²SCAN", "starting_structure": "a calculated one from the Alexandria database"}, "values": {"band_gap_eV": 5.24, "gap_type": "direct", "valence_top_at": "Γ", "conduction_bottom_at": "Γ", "least_direct_gap_eV": 5.24, "band_gap_with_spin_orbit_eV": 5.24}, "ground_state": {"method": "r²SCAN", "program": "dft", "energy_above_hull_meV_per_atom": 84, "band_gap_eV": 4.12, "magnetic_order": "none"}, "notes_on_the_results": {"notes": ["Spin–orbit coupling doesn't change the gap in r²SCAN on this structure, and so is taken not to change HSE06's."], "on_the_method": {"known_error": "In our tests on crystals other than halides to which it gave 4 to 6 eV, HSE06 missed 14 measured band gaps by 0.4 eV on average, nearly always too narrow, and 28 edges of absorption by as much, either way."}}, "run_times": {"this_property": ["HSE06 single point with band energies (20 atoms, 24 k-points, bands at 5 k-points): 26 s on 16 vCPUs (AMD EPYC).", "r²SCAN+SOC single point with band energies (20 atoms, 36 k-points, with a search for the band edges over many further k-points): 12 s on 16 vCPUs (AMD EPYC).", "Together these used 10 vCPU-minutes.", "Of these, the runs added for a study of the band edges with spin–orbit coupling (methods run: r²SCAN+SOC) used 3.2 vCPU-minutes.", "A calculation may also rest on runs that weren't added for it."]}}